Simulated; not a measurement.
{"formula": "Au2Am(SO4)4", "space_group": "C2/m", "property": "refractive index and optical absorption", "method": {"name": "r²SCAN by independent particles, moved to HSE06's gap, without excitons, local fields, phonons or spin–orbit coupling", "program": "dft", "known_error": "We have no test on magnets, and in our tests on 54 other crystals with direct gaps over 1.2 eV, it missed the refractive index measured below the gap by 3% on average."}, "notes": ["Spin–orbit coupling, which is left out, splits a partly filled f shell, and may change the gap and this spectrum markedly.", "The onsets share the error of HSE06's gap. We have no test on such magnets, and in our tests on four magnetic dioxides of actinides HSE06 missed the measured gap by 0.3 eV on average.", "Coordinates of k are in the reciprocal axes of the conventional cell.", "The remaining notes are on the crystal's structure and ground state.", "Nearly all the compounds of Am from which the hull is built are copies of like elements' compounds, so a missing competing phase is likelier than usual.", "A partly filled 5f shell has several states in r²SCAN, and a calculation can end in one that is up to 0.1 eV per atom above the lowest, with another gap and another ranking of the magnetic orders. In our tests against measurement, r²SCAN bound trivalent americium too weakly, by about 0.8 eV for each Am atom, and tetravalent by 0.4. So it can make americium divalent where it really isn't.", "The ground state's moments on americium are the spins alone, without the orbital moments that spin–orbit coupling brings. In trivalent americium, the usual kind, the orbital moment cancels the spin, so americium may really have no moment.", "r²SCAN puts the filled 5f levels of americium too high and the empty ones too low, so the real gap may be much wider than r²SCAN's, as it was by 1.5 to 2 eV in our tests of three dioxides.", "r²SCAN can choose the wrong magnetic order, or give one to a crystal that really has none."], "caution": "The crystal's structure or ground state is in some doubt; see the notes after the results.", "values": {"refractive_index_at_long_wavelengths": 1.88, "electronic_permittivity": 3.57, "refractive_index_at_589_nm": 2.32, "refractive_index_at_589_nm_by_polarisation": {"at 40° from a": 2.36, "at 21° from c": 1.8, "along b": 2.76}, "birefringence_at_long_wavelengths": 0.272, "birefringence_at_589_nm": 0.96, "abbe_number": null, "onset_of_direct_absorption_at_1_per_μm_eV": 1.98, "onset_above_band_gap_eV": 0.05, "onset_of_direct_absorption_at_10_per_μm_eV": 2.05, "direct_absorption_at_589_nm_per_μm": 23, "efficiency_of_an_ideal_solar_cell_0.5_μm_thick_by_direct_absorption_percent": 18.0}, "structure": {"cell": {"a": 8.999, "b": 8.978, "c": 8.631, "beta": 108.68}, "sites": [["Au", "2a", 0, 0, 0], ["Au", "2b", 0, 0.5, 0], ["Am", "2c", 0, 0, 0.5], ["S", "8j", 0.1714, 0.2514, 0.2391], ["O", "8j", 0.0255, 0.3499, 0.1782], ["O", "8j", 0.1434, 0.1613, 0.3672], ["O", "8j", 0.1828, 0.1583, 0.1009], ["O", "8j", 0.1884, 0.1566, 0.7048]], "relaxed_in": "r²SCAN", "starting_structure": "a guess, made by putting other elements into another crystal's structure, with its cell estimated from like compounds, by learned potentials and a fit to DFT's volumes"}, "ground_state": {"method": "r²SCAN", "program": "dft", "energy_above_hull_meV_per_atom": 3, "magnetic_order": "ferromagnetic", "kind_of_order_is_decided_in_this_method": false}, "notes_on_the_results": {"notes": ["Every transition is moved up by 1.41 eV, which makes the least direct gap 1.98 eV, as in HSE06. The band gap in HSE06 is 1.93 eV, and without phonons nothing is absorbed between the two.", "The transition across r²SCAN's least direct gap, at the zone-boundary point k = (0.5, 0.5, −0.5), is forbidden or nearly so: its Kane energy 2|p|²/m is under 0.01 eV. The first transition at that point whose mean Kane energy is 1 eV or more lies 2.51 eV higher. But absorption is strong just above that gap, so the transition across the least direct gap doesn't describe the edge.", "Some polarisation reaches 1 per μm at 1.98 eV, but from 3.47 to 3.78 eV none does, and only at 4.17 eV do they all. The first polarisation lies at 52° from c and the last at 31° from a, 87° apart. In between, the strongest absorption falls back to 0.00 per μm, at 3.54 eV.", "Up to 9 eV, the mean ε₂, smoothed by 0.1 eV, has 6 peaks, of which the lowest in energy and the most prominent are 2.6 at 2.1 eV, 4.8 at 4.5 eV, 1.7 at 6.2 eV and 1.4 at 7.6 eV.", "Light of 589 nm lies above the direct gap, so the index there is the real part of a complex one, which we haven't tested and which can change fast with the wavelength. The mean index doesn't rise from 656 nm to 486, where it is 2.17 and 1.74, so it has no Abbe number.", "The mean indices, the absorption, its onsets and the efficiency are from n and k averaged over the three principal polarisations, whose permittivities are the eigenvalues of the complex tensor. The electronic permittivity is the mean of those eigenvalues in the static limit, and so needn't be the mean index squared. At 589 nm the three polarisations have indices of 1.77, 2.42 and 2.76, and coefficients 4πk/λ of 0.62, 41 and 27 per μm. The principal polarisations aren't all linear here, so their indices differ from those of linear ones, which give the birefringence. The onsets that are given for single polarisations are for linear ones, which needn't be these. Where the polarisations differ much, a real film or powder can be far from their mean, depending on its grains' size and orientation.", "Sunlight (AM1.5G) offers 16.2 mA/cm² above the band gap of 1.93 eV, of which a film 500 nm thick on a mirror, with no reflection at its front, absorbs 12.0. With only the radiative loss of a perfect absorber with that gap, a film's efficiency would be 18.0%. That is as uncertain as the absorption near the edge.", "The shift exceeds the gap that it corrects, so the strength of the absorption near the edge is uncertain. Where that absorption is strong, the index is uncertain too, even at long wavelengths. In a magnet one shift for all transitions is crude, and those within an ion's own shell, which colour many such crystals, are missing. Local fields, which are strong in a molecule or a molecular ion, would lower the index most along its bonds, and can halve the birefringence. With Am, spin–orbit coupling could lower the edge by anything from almost nothing to about 1.2 eV, and no value from this spectrum is corrected for that. If p, d or f levels of Au and Am form a band edge, spin–orbit coupling mixes them, which can brighten a weak or forbidden transition, though not one that parity forbids, and can shrink the spread between polarisations. r²SCAN misplaces the f levels of Am, so the transitions from or to them are unreliable.", "The remaining notes are on the crystal's structure and ground state.", "The magnetic order is undecided, since the lowest states are too close to rank with confidence."]}, "run_times": {"this_property": ["HSE06 single point with band energies, 2 runs (23 atoms, 30 k-points, bands at 6 k-points, spin-polarised): 11 to 12 min each on 16 vCPUs (Intel Xeon).", "PBEsol+U single point, 2 runs (23 atoms, 9 k-points, spin-polarised): 26 to 29 s each on 4 vCPUs (Intel Xeon).", "PBEsol+U search for the lowest filling of the orbitals (23 atoms, 9 k-points, spin-polarised, light settings): 69 s on 4 vCPUs (Intel Xeon).", "r²SCAN single point with independent-particle optics, 2 runs (23 atoms, 144 k-points, spin-polarised): 54 s (1 k-point for the optics, 42 empty bands) and 12 min (83 empty bands, k·p interpolation between the k-points) on 16 vCPUs (Intel Xeon).", "Together these used 9.7 vCPU-hours."]}}